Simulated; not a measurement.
{"formula": "Y2AuSi2", "space_group": "C2/m", "property": "magnetic moments under pressure", "method": {"name": "r²SCAN, from cells of slightly less and more volume with the shape and atoms relaxed, at 0 K", "program": "dft", "known_error": "In our tests of r²SCAN on three strongly magnetic metals, the net moment's fall with pressure was within 12% of the measured one in two of them, but three times too small in YFe₂, and in 29 crystals whose d ln m/d ln V was 1 or more, another meta-GGA found no magnetic order in half, and typically differed by a factor of two in the rest."}, "notes": ["The values leave out spin–orbit coupling."], "caution": "The crystal's structure or ground state is in some doubt; see the notes after the results.", "structure": {"cell": {"a": 10.559, "b": 4.289, "c": 10.291, "beta": 118.29}, "sites": [["Y", "4i", 0.0071, 0, 0.3228], ["Y", "4i", 0.1886, 0, 0.1012], ["Au", "4i", 0.2734, 0, 0.6539], ["Si", "4i", 0.3692, 0, 0.4375], ["Si", "4i", 0.4792, 0, 0.1094]], "relaxed_in": "r²SCAN", "starting_structure": "a calculated one from the Alexandria database"}, "values": {"log_moment_slope_with_log_volume": 2.03, "hydrostatic_bulk_modulus_GPa": 98.5}, "ground_state": {"method": "r²SCAN", "program": "dft", "energy_above_hull_meV_per_atom": 42, "magnetic_order": "ferromagnetic", "kind_of_order_is_decided_in_this_method": false}, "notes_on_the_results": {"notes": ["With 2% less and more volume (steps of 0.02 in ln V), and the shape and atoms relaxed, in the same magnetic order, the pressure changes by +2.08 and −1.86 GPa, which is a bulk modulus of 98.5 GPa. Each 1% of volume changes a by 0.32%, b by 0.30% and c by 0.46%, and the angles too.", "The integral of the spin density's size, which is 0.13 μB per atom, changes by −4.27% when squeezed and by +3.85% when stretched, so d ln m/d ln V is 2.03. The net moment changes by −0.027 and +0.024 μB per formula unit.", "The remaining notes are on the crystal's structure and ground state.", "The magnetic order is undecided, since a rougher run with opposed spins, which are slight within the atomic spheres, ended near or below parallel spins and wasn't followed up. DFT often gives a metal weak moments that the real one lacks, so this one's may not be real."]}, "run_times": {"this_property": ["r²SCAN relaxation in a fixed cell, 9 runs (10 atoms, 480 k-points, spin-polarised): from 34 s to 2.4 min (both of those: 4 steps) on 16 vCPUs, summing to 9.7 min."]}}